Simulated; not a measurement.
{"material": "amorphous SiO₂/largely crystalline HfO₂ with an oxide layer of 75% Bi and 25% La", "family": "dipole layers between amorphous silica and largely crystalline hafnia", "design": {"dopant": "La", "codopant": "Bi", "share": 75}, "added_cations_1e14_per_cm2": {"Bi": 5.44, "La": 1.81}, "method": "Learned potentials made this structure. NEP89 quenched the two films, and PET-MAD relaxed them, and then, with every mass set to 25 u, melted the middle of the stack at 5000 K, held it at 3200 K for 4.5 ps, cooled it to 1400 K in 9 ps and then to 100 K, and relaxed it. r²SCAN at 500 eV (PAW, Γ point, dipole correction) then relaxed it for up to 12 steps, towards 0.12 eV/Å. Atoms tagged 0 stayed where the potentials put them, and those tagged 2 moved as one body. The undoped stacks' and crystalline oxides' values were calculated beforehand in the DFT code, with the same PAW files. A threshold shift is the vacuum step of a blank, which is the same stack with a layer of HfO₂, less this stack's.", "check_against_measurements": "This method missed its check: for six elements, differences between mean shifts were 0.32 V off, where 0.25 was allowed and predicting no change gives 0.44. That supports a large change's direction, and not its size. The other quantities are unchecked. No measured shift was compared for Bi.", "limits": "There is no silicon channel, gate metal or fixed charge, and the layer was put at the interface by hand. The potentials have no explicit long-range electrostatics. PET-MAD's energies favour large dipoles more than r²SCAN's do, so it probably exaggerates differences between layers. The slab's free faces can set its gap. The melt's height is fixed by an assumed volume for each oxide, which the added thickness mostly repeats.", "note": "This is one small glass. Its step scatters from glass to glass by 0.6 to 1.2 V, depending on the layer, so only the mean of many is a prediction. A state's shares are as the DFT code divides it among the atoms, and another division would give other shares.", "zero_of_the_shifts": "The blank only adds HfO₂ to HfO₂, which should shift nothing, yet its vacuum step lies 0.26 ± 0.05 V from that of the stack with no layer, for an unknown cause. So the zero of these shifts is unsure by about that much, and those from the blank were mostly more negative than the measured ones.", "threshold_shift_of_all_cells_V": {"mean": -0.705, "standard_error": 0.06, "cells": 126, "mean_from_the_stack_with_no_layer": -0.448}, "r2SCAN": {"vacuum_step_hafnia_less_silica_eV": -0.889, "slab_gap_eV": 3.109, "highest_filled_state_shares": {"O": 0.8, "Si": 0.02, "Hf": 0.01, "La": 0.0, "Bi": 0.17}, "lowest_empty_state_shares": {"O": 0.42, "Si": 0.02, "Hf": 0.01, "La": 0.0, "Bi": 0.53}, "threshold_shift_V": 0.141, "largest_force_left_eV_per_angstrom": 0.38, "dopants": {"Bi": {"effective_coordination_number": 3.54, "oxygen_bond_angstrom": 2.179, "share_of_its_oxygens_on_Si": 0.35, "share_of_its_oxygens_on_Hf": 0.6}, "La": {"effective_coordination_number": 5.74, "oxygen_bond_angstrom": 2.446, "share_of_its_oxygens_on_Si": 0.45, "share_of_its_oxygens_on_Hf": 0.64}}, "Si_O_Si_bridges": 42, "oxygens_on_one_Si": 12, "O_O_bonds": 0}, "structure_from_the_learned_potentials": {"cell_angstrom": [10.5, 10.5, 30.0], "elements": "O Si Si O Si Si O O O O O O O O Si Si O Si O O Si O Si O O O O O O O O O Si Si Si Si O Si O O O O O O O O O Si Si Si O O Si O Si Si Si O O Si O Si O O O O O O O O Si O O O O Hf O Hf Hf O O Hf O O Hf O O O O O O O O O Hf O O O O Hf Hf O Hf Hf Hf O O Hf O Hf O O Hf Hf Hf O Hf O Hf Hf O Hf O O O O O O O O O O O O Hf O O Hf O O Hf Hf O O O O O O La O O Bi Bi Bi O La O Bi O Bi O O O Bi", "tags": "00111101010010011110101010000111100000111001111110000100010111100000100121211221211121122222111212121221122221222221121211111112212111122221121211111111111111111111", "positions_angstrom": [[3.792, 8.636, 7.872], [7.759, 6.128, 6.139], [9.136, 1.131, 9.527], [9.511, 1.503, 13.285], [10.364, 8.837, 9.083], [2.202, 8.951, 11.075], [2.529, 9.743, 5.943], [4.162, 5.366, 10.094], [0.84, 8.974, 7.746], [9.641, 7.403, 9.099], [9.82, 1.981, 8.274], [0.315, 0.647, 6.254], [0.72, 9.052, 10.431], [5.934, 2.507, 5.848], [5.158, 8.145, 8.613], [8.691, 1.791, 14.656], [9.743, 3.853, 12.151], [3.183, 0.942, 9.332], [3.743, 1.163, 12.7], [5.305, 6.587, 8.231], [4.142, 0.324, 14.061], [7.894, 6.068, 7.75], [3.953, 5.014, 13.406], [7.062, 10.428, 5.803], [5.732, 3.042, 10.102], [6.581, 5.103, 5.691], [7.075, 1.338, 8.0], [5.059, 8.904, 5.565], [7.426, 7.683, 5.73], [5.156, 7.964, 10.262], [2.719, 7.436, 10.703], [3.704, 3.728, 12.397], [8.699, 5.039, 11.697], [0.003, 4.905, 6.278], [1.467, 10.311, 7.027], [2.9, 5.617, 6.072], [6.392, 8.9, 7.87], [5.436, 4.038, 6.156], [5.098, 4.47, 14.45], [4.453, 6.319, 12.477], [7.563, 1.372, 10.224], [0.161, 3.307, 6.124], [8.515, 2.015, 5.952], [7.181, 4.562, 12.03], [2.212, 8.998, 12.667], [10.092, 1.566, 10.766], [2.876, 2.154, 10.391], [10.317, 2.344, 12.158], [6.119, 1.793, 9.203], [7.073, 1.446, 6.382], [10.377, 5.223, 7.876], [4.625, 1.343, 8.58], [3.629, 8.592, 6.236], [8.817, 5.081, 10.068], [6.535, 8.962, 6.231], [9.963, 1.967, 6.654], [4.356, 5.309, 8.495], [4.998, 1.369, 14.99], [9.2, 5.596, 5.556], [2.894, 2.355, 11.997], [3.113, 10.088, 10.247], [4.169, 6.778, 10.92], [9.27, 10.065, 9.12], [1.372, 5.433, 5.604], [4.016, 4.548, 5.485], [2.956, 5.472, 7.697], [5.168, 4.098, 7.771], [2.117, 0.875, 8.101], [2.886, 10.404, 15.031], [3.246, 7.139, 5.664], [9.157, 5.873, 8.729], [9.018, 6.399, 12.461], [4.317, 7.465, 24.515], [8.202, 0.005, 18.884], [0.82, 10.279, 24.47], [6.254, 10.134, 20.013], [4.122, 6.603, 20.51], [0.819, 3.659, 22.98], [4.32, 8.911, 22.993], [7.256, 3.864, 16.812], [6.071, 5.074, 22.499], [2.49, 5.405, 20.344], [7.737, 4.471, 20.776], [5.277, 9.69, 18.344], [4.318, 3.658, 22.983], [9.557, 2.482, 15.811], [2.643, 9.277, 18.612], [6.071, 10.324, 22.509], [0.818, 5.025, 24.455], [7.817, 10.279, 24.47], [7.821, 5.026, 24.456], [2.569, 5.073, 22.5], [4.344, 4.034, 20.926], [4.682, 2.61, 17.259], [2.444, 10.18, 20.38], [7.816, 2.221, 24.511], [0.896, 8.959, 20.929], [7.816, 7.466, 24.514], [0.539, 0.703, 19.807], [6.068, 6.321, 24.086], [9.22, 4.205, 16.881], [4.317, 2.219, 24.514], [0.819, 8.913, 22.996], [1.165, 2.463, 19.12], [5.896, 3.098, 15.633], [2.57, 2.544, 22.698], [9.569, 7.798, 22.704], [7.819, 8.912, 22.994], [9.568, 10.325, 22.514], [5.947, 5.573, 20.467], [6.068, 7.798, 22.703], [2.568, 10.325, 22.511], [9.568, 6.32, 24.086], [9.567, 1.078, 24.094], [2.568, 6.321, 24.086], [0.713, 5.005, 16.996], [9.611, 4.791, 20.153], [0.819, 2.221, 24.51], [9.608, 9.715, 20.244], [6.068, 1.074, 24.092], [2.725, 5.552, 14.271], [0.615, 6.894, 17.972], [8.961, 5.674, 15.52], [7.4, 2.709, 14.296], [2.73, 3.968, 18.898], [2.548, 6.58, 18.531], [9.836, 3.28, 18.757], [9.568, 2.546, 22.7], [4.323, 10.277, 24.467], [1.759, 2.255, 17.187], [4.32, 5.025, 24.456], [4.332, 9.3, 20.749], [0.902, 3.724, 20.808], [7.521, 8.586, 16.498], [4.183, 7.898, 18.815], [9.57, 5.073, 22.498], [6.067, 2.546, 22.699], [7.818, 3.66, 22.981], [2.569, 7.799, 22.703], [9.153, 5.775, 18.396], [4.723, 2.897, 19.289], [2.569, 1.076, 24.093], [7.819, 9.072, 20.922], [0.819, 7.465, 24.514], [6.278, 7.254, 19.277], [3.085, 1.45, 19.559], [9.466, 8.536, 14.492], [1.384, 2.421, 12.543], [2.95, 8.012, 14.623], [1.144, 7.684, 16.231], [4.691, 7.32, 16.913], [7.435, 8.956, 14.354], [10.274, 6.642, 14.23], [9.165, 9.877, 17.064], [4.957, 9.456, 13.852], [3.583, 0.487, 17.137], [0.622, 6.178, 20.092], [2.598, 4.213, 16.703], [5.96, 1.544, 19.946], [6.404, 2.701, 12.072], [9.979, 8.514, 18.626], [8.033, 0.368, 15.15], [5.648, 4.636, 18.796], [6.713, 6.611, 17.258]]}, "structure_after_r2SCAN": {"cell_angstrom": [10.5, 10.5, 30.0], "elements": "O Si Si O Si Si O O O O O O O O Si Si O Si O O Si O Si O O O O O O O O O Si Si Si Si O Si O O O O O O O O O Si Si Si O O Si O Si Si Si O O Si O Si O O O O O O O O Si O O O O Hf O Hf Hf O O Hf O O Hf O O O O O O O O O Hf O O O O Hf Hf O Hf Hf Hf O O Hf O Hf O O Hf Hf Hf O Hf O Hf Hf O Hf O O O O O O O O O O O O Hf O O Hf O O Hf Hf O O O O O O La O O Bi Bi Bi O La O Bi O Bi O O O Bi", "tags": "00111101010010011110101010000111100000111001111110000100010111100000100121211221211121122222111212121221122221222221121211111112212111122221121211111111111111111111", "positions_angstrom": [[3.792, 8.636, 7.872], [7.759, 6.128, 6.139], [9.182, 1.099, 9.512], [9.491, 1.71, 13.272], [10.372, 8.827, 9.08], [2.199, 9.049, 11.067], [2.529, 9.743, 5.943], [4.143, 5.42, 10.089], [0.84, 8.974, 7.746], [9.653, 7.392, 9.12], [9.82, 1.981, 8.274], [0.315, 0.647, 6.254], [0.717, 9.1, 10.421], [5.934, 2.507, 5.848], [5.158, 8.145, 8.613], [8.808, 2.146, 14.687], [9.975, 3.9, 11.99], [3.17, 1.027, 9.34], [3.991, 1.578, 12.651], [5.305, 6.587, 8.231], [4.271, 0.722, 14.036], [7.894, 6.068, 7.75], [3.875, 5.273, 13.389], [7.062, 10.428, 5.803], [5.658, 2.831, 10.318], [6.581, 5.103, 5.691], [7.075, 1.338, 8.0], [5.059, 8.904, 5.565], [7.426, 7.683, 5.73], [5.163, 8.017, 10.242], [2.719, 7.537, 10.691], [3.368, 4.068, 12.411], [8.768, 4.941, 11.623], [0.003, 4.905, 6.278], [1.467, 10.311, 7.027], [2.9, 5.617, 6.072], [6.392, 8.9, 7.87], [5.436, 4.038, 6.156], [5.026, 4.698, 14.399], [4.488, 6.477, 12.435], [7.619, 1.346, 10.18], [0.161, 3.307, 6.124], [8.515, 2.015, 5.952], [7.335, 4.275, 11.955], [2.196, 9.148, 12.65], [10.117, 1.507, 10.769], [2.872, 2.297, 10.336], [10.415, 2.359, 12.108], [6.107, 1.764, 9.218], [7.073, 1.446, 6.382], [10.377, 5.223, 7.876], [4.625, 1.343, 8.58], [3.629, 8.592, 6.236], [8.787, 5.017, 9.999], [6.535, 8.962, 6.231], [9.963, 1.967, 6.654], [4.356, 5.309, 8.495], [5.163, 1.713, 15.0], [9.2, 5.596, 5.556], [2.928, 2.584, 11.942], [3.114, 10.195, 10.277], [4.16, 6.853, 10.889], [9.27, 10.044, 9.074], [1.372, 5.433, 5.604], [4.016, 4.548, 5.485], [2.956, 5.472, 7.697], [5.168, 4.098, 7.771], [2.117, 0.875, 8.101], [2.968, 10.886, 14.957], [3.246, 7.139, 5.664], [9.157, 5.873, 8.729], [8.981, 6.338, 12.334], [4.498, 8.168, 24.461], [8.477, 0.668, 18.817], [1.0, 10.982, 24.416], [6.432, 10.775, 19.938], [4.272, 7.253, 20.394], [1.0, 4.362, 22.926], [4.5, 9.614, 22.939], [7.43, 4.37, 16.703], [6.252, 5.777, 22.444], [2.64, 6.065, 20.276], [7.903, 5.118, 20.722], [5.467, 10.321, 18.261], [4.499, 4.361, 22.928], [9.739, 2.924, 15.729], [2.841, 9.896, 18.557], [6.252, 11.027, 22.454], [0.999, 5.727, 24.401], [7.997, 10.981, 24.415], [8.002, 5.728, 24.401], [2.75, 5.776, 22.445], [4.546, 4.696, 20.865], [4.851, 3.15, 17.232], [2.649, 10.813, 20.323], [7.997, 2.924, 24.457], [1.096, 9.627, 20.891], [7.997, 8.168, 24.46], [0.751, 1.343, 19.743], [6.249, 7.023, 24.031], [9.408, 4.694, 16.743], [4.498, 2.922, 24.459], [1.0, 9.615, 22.941], [1.361, 3.109, 19.072], [6.029, 3.516, 15.602], [2.75, 3.247, 22.644], [9.75, 8.501, 22.649], [8.0, 9.614, 22.94], [9.748, 11.027, 22.459], [6.094, 6.207, 20.425], [6.249, 8.5, 22.648], [2.749, 11.028, 22.457], [9.749, 7.022, 24.031], [9.748, 1.78, 24.04], [2.749, 7.023, 24.031], [0.862, 5.6, 16.913], [9.761, 5.394, 20.061], [1.0, 2.924, 24.456], [9.802, 10.383, 20.236], [6.249, 1.776, 24.038], [2.748, 5.951, 14.312], [0.726, 7.484, 17.893], [9.112, 6.081, 15.346], [7.507, 3.026, 14.312], [2.918, 4.603, 18.887], [2.692, 7.182, 18.401], [10.025, 3.892, 18.672], [9.748, 3.248, 22.646], [4.504, 10.98, 24.413], [1.947, 2.932, 17.129], [4.5, 5.727, 24.401], [4.542, 9.977, 20.696], [1.064, 4.372, 20.749], [8.064, 8.942, 16.674], [4.389, 8.511, 18.68], [9.75, 5.776, 22.444], [6.248, 3.248, 22.645], [7.998, 4.363, 22.927], [2.75, 8.502, 22.649], [9.25, 6.345, 18.271], [4.906, 3.507, 19.246], [2.749, 1.778, 24.039], [7.988, 9.753, 20.867], [1.0, 8.168, 24.46], [6.472, 7.857, 19.226], [3.277, 2.089, 19.505], [9.248, 8.86, 13.893], [1.457, 2.308, 12.514], [2.988, 8.447, 14.676], [1.134, 8.378, 16.182], [4.901, 7.902, 16.833], [7.398, 9.336, 14.652], [10.237, 7.05, 13.89], [9.529, 10.447, 17.101], [4.977, 9.818, 13.762], [3.653, 1.098, 17.062], [0.758, 6.788, 19.99], [2.805, 4.922, 16.688], [6.177, 2.191, 19.889], [6.729, 2.35, 12.101], [10.198, 9.104, 18.684], [8.183, 0.761, 15.302], [5.854, 5.253, 18.727], [6.97, 7.027, 17.305]]}, "run_times": ["melt and quench of 2 cells with the learned potential PET-MAD, 64 runs (164 atoms): 2,636 to 8,797 s each on 4 vCPUs (AMD EPYC, Intel Xeon).", "r²SCAN relaxation, 127 runs (164 atoms): 116 to 1,249 s each on 16 vCPUs (AMD EPYC, Intel Xeon).", "HSE06 single point, 4 runs (164 atoms): 659 to 1,110 s each on 16 vCPUs (Intel Xeon)."]}